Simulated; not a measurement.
{"formula": "Ag2TiF6", "space_group": "P4_2/mnm", "property": "relaxed structure and formation energy", "method": {"name": "r²SCAN", "program": "dft", "known_error": "On oxides and halides in our tests, it missed measured formation enthalpies by 0.07 eV per atom and volumes by 1% on average. Its competing phases and elements may have used any of our builds. Put on one zero, their energies agreed within 0.13 meV per atom in nine of ten, but about one magnetic run in fifty ended in another state."}, "notes": ["The hull is built from a list of measured and predicted phases of these elements, in the same method. Most of those were relaxed by a learned potential and then loosely by DFT, which in a few left the potential's cell as it was.", "In our tests the cohesive energies of 22 transition metals missed by 0.4 eV per atom on average, and a compound carries its elements' errors in proportion.", "A label such as F1 counts that element's sites, in the structure's order.", "The formation energy is relative to fcc Ag, ω-Ti (lower in r²SCAN than its usual form) and F₂ molecules.", "r²SCAN puts Cu's and Ag's filled d levels too high, so such a compound's gap is typically 1 to 2 eV too narrow, and can close."], "caution": "Some of these results are doubtful; see the notes after them.", "values": {"formation_energy_eV_per_atom": -2.591, "energy_above_hull_meV_per_atom": 11, "cohesive_energy_eV_per_atom": 4.34, "band_gap_eV": 2.61, "gap_is_direct": true, "least_direct_gap_eV": 2.61, "density_g_per_cm3": 4.51, "volume_Å3_per_atom": 15.43, "magnetic_order": "none", "dimensions_of_bonding": 3, "is_polar": false, "nearest_neighbours_Å": {"Ti–F": 1.87, "Ag–F": 2.38}, "neighbours": {"Ag": "6 F (2 at 2.38, 2 at 2.44 and 2 at 2.52 Å) [AgF₆ octahedron, angles 62 to 101°]", "Ti": "6 F (2 at 1.87 and 4 at 1.88 Å) [TiF₆ octahedron]", "F1": "1 Ti at 1.87 Å and 2 Ag at 2.44 Å", "F2": "1 Ti at 1.88 Å and 2 Ag at 2.38 and 2.52 Å"}, "shortest_distances_of_other_pairs_Å": {"Ag–Ag": 3.29, "Ag–Ti": 3.52}, "lowest_mixture_of_other_formulas": [{"formula": "AgTiF5", "space_group": "C2/c", "share_of_atoms": 0.778, "formation_energy_eV_per_atom": -2.964, "structure_is_by_analogy": true}, {"formula": "AgF", "space_group": "P6_3/mmc", "share_of_atoms": 0.222, "formation_energy_eV_per_atom": -1.159, "structure_is_from": "our own calculations"}], "energy_above_that_mixture_meV_per_atom": -28}, "structure": {"cell": {"a": 5.188, "c": 10.321}, "sites": [["Ag", "4e", 0, 0, 0.3406], ["Ti", "2a", 0, 0, 0], ["F", "4f", 0.2548, 0.2548, 0], ["F", "8j", 0.3226, 0.3226, 0.3683]], "relaxed_in": "r²SCAN", "before_relaxation": {"source": "a calculated one from the Alexandria database", "space_group": "P4_2/mnm", "cell": {"a": 5.292, "c": 10.464}, "sites": [["Ag", "4e", 0, 0, 0.3422], ["Ti", "2a", 0, 0, 0], ["F", "4f", 0.2526, 0.2526, 0], ["F", "8j", 0.3237, 0.3237, 0.3686]]}}, "notes_on_the_results": {"notes": ["A learned potential took the relaxation's first steps, and DFT finished it. Its relaxation looked for no distortion of lower symmetry, except any that an order of spins or orbitals brings. A separate calculation of its harmonic phonons, in the same method, gave an imaginary mode. That may mean that the crystal would distort at 0 K. These values are for the structure as given.", "Through its 6 F, Ag shares edges with 1 Ag and 1 Ti, and corners with 4 Ag (Ag–F–Ag 114°) and 4 Ti. Through its 6 F, Ti shares edges with 2 Ag, and corners with 8 Ag.", "The crystal lies 11 meV per atom above another structure of this formula, one built by analogy with a form of Li₂HfF₆, in space group P-31m. That structure has a formation energy of −2.602 eV per atom and 14.4 Å³ per atom, and is listed with 9 atoms in its primitive cell. On its own mesh of k-points, that structure's gap is 3.0 eV in r²SCAN.", "The AgF in the mixture lies 20 meV per atom below a measured form, which is in space group Fm-3m (COD 9008598).", "The relaxed crystal is itself among the listed phases, one from Alexandria.", "No moments survive from a start with parallel spins.", "The band gap is direct, at Γ."]}, "run_times": {"relaxation_and_ground_state": ["The learned potential PET-MAD, first guess at the structure, which DFT may not use (18 atoms): 24 s on 4 vCPUs (AMD EPYC).", "r²SCAN single point (18 atoms, 75 k-points, spin-polarised): 18 s on 4 vCPUs (AMD EPYC).", "r²SCAN relaxation, 2 runs (18 atoms): 8 s (150 k-points, 2 steps) and 9 s (75 k-points, 7 steps) on 16 vCPUs (AMD EPYC).", "r²SCAN single point with band energies (18 atoms, 36 k-points, bands at 43 k-points): 9 s on 16 vCPUs (AMD EPYC).", "r²SCAN single point with band energies (18 atoms, 36 k-points, bands at 3 k-points): 6 s on 4 vCPUs (AMD EPYC).", "Together these used 10 vCPU-minutes."]}}